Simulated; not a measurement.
{"material": "amorphous SiO₂/largely crystalline HfO₂ with an oxide layer of 75% Ga and 25% Te", "family": "dipole layers between amorphous silica and largely crystalline hafnia", "design": {"dopant": "Te", "codopant": "Ga", "share": 75}, "added_cations_1e14_per_cm2": {"Ga": 5.44, "Te": 1.81}, "method": "Learned potentials made this structure. NEP89 quenched the two films, and PET-MAD relaxed them, and then, with every mass set to 25 u, melted the middle of the stack at 5000 K, held it at 3200 K for 4.5 ps, cooled it to 1400 K in 9 ps and then to 100 K, and relaxed it. r²SCAN at 500 eV (PAW, Γ point, dipole correction) then relaxed it for up to 12 steps, towards 0.12 eV/Å. Atoms tagged 0 stayed where the potentials put them, and those tagged 2 moved as one body. The undoped stacks' and crystalline oxides' values were calculated beforehand in the DFT code, with the same PAW files. A threshold shift is the vacuum step of a blank, which is the same stack with a layer of HfO₂, less this stack's.", "check_against_measurements": "This method missed its check: for six elements, differences between mean shifts were 0.32 V off, where 0.25 was allowed and predicting no change gives 0.44. That supports a large change's direction, and not its size. The other quantities are unchecked. No measured shift was compared for Ga. No measured shift was compared for Te.", "limits": "There is no silicon channel, gate metal or fixed charge, and the layer was put at the interface by hand. The potentials have no explicit long-range electrostatics. PET-MAD's energies favour large dipoles more than r²SCAN's do, so it probably exaggerates differences between layers. The slab's free faces can set its gap. The melt's height is fixed by an assumed volume for each oxide, which the added thickness mostly repeats.", "note": "This is one small glass. Its step scatters from glass to glass by 0.6 to 1.2 V, depending on the layer, so only the mean of many is a prediction. A state's shares are as the DFT code divides it among the atoms, and another division would give other shares.", "zero_of_the_shifts": "The blank only adds HfO₂ to HfO₂, which should shift nothing, yet its vacuum step lies 0.26 ± 0.05 V from that of the stack with no layer, for an unknown cause. So the zero of these shifts is unsure by about that much, and those from the blank were mostly more negative than the measured ones. This layer's mean shift is negative from the blank and positive from the stack with no layer, so the calculation doesn't show which way it moves a threshold.", "threshold_shift_of_all_cells_V": {"mean": -0.071, "standard_error": 0.067, "cells": 128, "mean_from_the_stack_with_no_layer": 0.193}, "r2SCAN": {"vacuum_step_hafnia_less_silica_eV": -1.18, "slab_gap_eV": 3.932, "highest_filled_state_shares": {"Si": 0.0, "O": 0.96, "Hf": 0.04, "Ga": 0.0, "Te": 0.0}, "lowest_empty_state_shares": {"Si": 0.01, "O": 0.47, "Hf": 0.08, "Ga": 0.12, "Te": 0.31}, "threshold_shift_V": -0.962, "largest_force_left_eV_per_angstrom": 0.077, "dopants": {"Ga": {"effective_coordination_number": 4.14, "oxygen_bond_angstrom": 1.876, "share_of_its_oxygens_on_Si": 0.26, "share_of_its_oxygens_on_Hf": 0.68}, "Te": {"effective_coordination_number": 3.46, "oxygen_bond_angstrom": 1.95, "share_of_its_oxygens_on_Si": 0.14, "share_of_its_oxygens_on_Hf": 0.86}}, "Si_O_Si_bridges": 43, "oxygens_on_one_Si": 10, "O_O_bonds": 0}, "structure_from_the_learned_potentials": {"cell_angstrom": [10.5, 10.5, 29.0], "elements": "Si Si O O O Si O Si Si O O Si O O Si O O O O O O Si O O Si Si Si Si O O O Si O O O O Si O Si O O O O O Si O O O Si O O Si O Si O O Si O O O Si O Si O O O O O Si O Si O Hf O Hf O O O O O O O O O Hf Hf Hf Hf O O O O O O O Hf Hf Hf O O O O O Hf Hf O O O O Hf O Hf O O O Hf O Hf Hf O Hf O O Hf O O O O Hf Hf Hf O Hf O O O O O Hf O Hf O O O O O Ga Ga O O O Ga Ga O O O O Te O O O Te O Ga Ga", "tags": "110100111011100001001011010000100110001000000011011111000101111100111011111111111121212121222112112221222221222212122122121212212121112121111222111111111111111111111", "positions_angstrom": [[9.17, 6.578, 11.769], [5.739, 7.554, 9.528], [6.332, 1.3, 5.201], [2.851, 10.397, 12.143], [5.314, 8.679, 8.408], [4.929, 1.329, 6.055], [4.591, 3.941, 13.22], [7.679, 4.209, 10.522], [8.989, 8.648, 13.908], [9.841, 3.925, 6.928], [4.707, 1.758, 11.769], [0.478, 1.42, 16.519], [1.192, 3.523, 11.489], [1.359, 10.039, 5.448], [8.41, 9.022, 7.395], [3.289, 8.158, 5.628], [5.456, 6.79, 6.424], [6.135, 3.816, 10.909], [3.045, 9.826, 7.64], [9.927, 9.384, 6.966], [4.509, 6.611, 10.023], [8.284, 3.799, 7.39], [2.516, 1.696, 10.218], [4.583, 8.451, 13.464], [10.483, 0.13, 6.093], [9.608, 0.37, 12.115], [7.74, 1.018, 5.975], [6.879, 6.454, 7.119], [4.402, 2.863, 6.135], [0.426, 1.409, 6.963], [0.156, 1.075, 11.08], [3.821, 6.833, 6.407], [3.861, 0.31, 5.364], [9.125, 3.783, 16.467], [8.798, 3.97, 14.015], [8.003, 7.577, 6.79], [0.567, 2.962, 7.354], [3.082, 6.84, 7.885], [1.027, 2.308, 10.411], [7.867, 2.301, 6.962], [8.279, 9.181, 8.987], [9.19, 0.723, 5.222], [6.716, 6.516, 8.738], [3.444, 5.372, 5.78], [4.472, 10.071, 8.414], [1.948, 3.514, 6.78], [9.239, 8.452, 15.509], [4.341, 10.408, 9.972], [2.856, 9.693, 6.01], [0.385, 2.384, 17.927], [8.644, 3.217, 11.388], [3.438, 5.809, 9.075], [6.537, 8.323, 10.721], [8.37, 2.821, 12.929], [8.104, 3.951, 8.981], [0.556, 2.949, 8.972], [3.469, 4.04, 6.73], [10.064, 9.599, 13.074], [7.447, 10.14, 6.757], [9.155, 1.465, 13.208], [5.496, 3.084, 12.237], [0.513, 2.297, 15.199], [1.484, 5.132, 11.379], [0.033, 5.811, 11.496], [3.98, 4.497, 8.235], [5.157, 0.792, 7.588], [2.138, 5.422, 9.922], [8.304, 10.38, 11.266], [3.599, 0.84, 11.05], [7.414, 4.981, 6.694], [8.024, 8.974, 10.528], [9.186, 7.947, 10.938], [7.844, 6.55, 19.623], [2.529, 7.544, 20.2], [7.602, 1.034, 19.694], [7.497, 9.241, 13.728], [9.561, 0.174, 19.466], [1.861, 0.6, 16.699], [8.434, 7.466, 17.813], [7.609, 2.522, 18.406], [7.674, 5.036, 18.248], [9.546, 2.64, 20.184], [2.462, 9.567, 23.79], [6.136, 7.916, 19.882], [2.459, 2.883, 22.265], [1.893, 6.304, 16.225], [5.959, 8.132, 22.271], [9.321, 9.377, 17.872], [4.21, 6.729, 21.785], [5.829, 2.659, 20.177], [9.461, 9.563, 23.795], [7.709, 9.251, 21.978], [2.459, 1.507, 23.737], [9.394, 7.928, 20.143], [4.15, 8.388, 18.334], [4.212, 0.218, 23.362], [2.53, 9.47, 17.613], [9.285, 3.748, 18.488], [2.46, 6.758, 23.74], [0.71, 9.25, 21.975], [0.713, 6.73, 21.784], [9.783, 0.346, 16.648], [0.71, 4.001, 21.972], [5.96, 2.884, 22.265], [7.711, 0.216, 23.363], [2.458, 4.316, 23.792], [7.708, 6.731, 21.784], [1.758, 5.975, 18.125], [4.209, 1.48, 21.781], [7.71, 5.467, 23.364], [0.712, 1.479, 21.779], [9.46, 2.883, 22.265], [10.383, 5.946, 15.809], [5.961, 4.312, 23.794], [5.712, 0.15, 19.877], [4.21, 5.467, 23.366], [7.711, 1.479, 21.78], [5.848, 9.52, 14.764], [0.711, 5.466, 23.363], [9.46, 6.754, 23.738], [0.778, 1.388, 19.726], [4.21, 4.001, 21.977], [2.328, 8.237, 15.988], [9.46, 8.133, 22.269], [2.374, 0.128, 19.407], [4.213, 9.253, 21.974], [9.46, 1.503, 23.734], [1.814, 4.62, 14.987], [2.461, 8.134, 22.268], [4.082, 1.395, 19.63], [0.711, 0.218, 23.361], [2.434, 5.752, 12.501], [4.424, 6.78, 19.59], [3.893, 10.474, 14.762], [5.959, 9.561, 23.799], [4.369, 2.73, 18.064], [9.461, 4.314, 23.792], [2.425, 2.59, 20.168], [5.974, 3.991, 18.595], [9.775, 5.433, 19.531], [0.694, 6.963, 19.584], [5.961, 1.501, 23.732], [7.711, 4.001, 21.975], [5.957, 6.752, 23.74], [5.946, 5.4, 20.07], [3.871, 6.037, 15.292], [5.426, 6.47, 16.203], [8.746, 6.762, 16.128], [7.426, 10.027, 18.2], [0.734, 8.594, 18.234], [5.858, 8.276, 16.265], [7.554, 4.052, 15.543], [5.724, 9.373, 18.445], [7.949, 5.67, 11.193], [9.038, 7.095, 13.316], [4.897, 5.744, 17.839], [4.404, 0.289, 17.592], [2.899, 9.257, 13.712], [7.163, 5.892, 15.576], [6.013, 3.456, 16.326], [6.774, 2.636, 13.173], [4.671, 1.829, 16.26], [6.173, 0.812, 15.659], [3.29, 4.965, 13.878], [10.494, 4.05, 15.149]]}, "structure_after_r2SCAN": {"cell_angstrom": [10.5, 10.5, 29.0], "elements": "Si Si O O O Si O Si Si O O Si O O Si O O O O O O Si O O Si Si Si Si O O O Si O O O O Si O Si O O O O O Si O O O Si O O Si O Si O O Si O O O Si O Si O O O O O Si O Si O Hf O Hf O O O O O O O O O Hf Hf Hf Hf O O O O O O O Hf Hf Hf O O O O O Hf Hf O O O O Hf O Hf O O O Hf O Hf Hf O Hf O O Hf O O O O Hf Hf Hf O Hf O O O O O Hf O Hf O O O O O Ga Ga O O O Ga Ga O O O O Te O O O Te O Ga Ga", "tags": "110100111011100001001011010000100110001000000011011111000101111100111011111111111121212121222112112221222221222212122122121212212121112121111222111111111111111111111", "positions_angstrom": [[9.205, 6.542, 11.76], [5.74, 7.554, 9.528], [6.332, 1.3, 5.201], [2.872, 10.372, 12.133], [5.314, 8.679, 8.408], [4.929, 1.329, 6.055], [4.694, 3.923, 13.209], [7.716, 4.168, 10.528], [9.075, 8.597, 13.893], [9.841, 3.925, 6.928], [4.738, 1.721, 11.788], [0.679, 1.33, 16.471], [1.204, 3.508, 11.486], [1.359, 10.039, 5.448], [8.41, 9.022, 7.395], [3.289, 8.158, 5.628], [5.456, 6.79, 6.424], [6.178, 3.761, 10.896], [3.045, 9.826, 7.64], [9.927, 9.384, 6.966], [4.509, 6.611, 10.021], [8.284, 3.799, 7.39], [2.546, 1.704, 10.223], [4.686, 8.39, 13.346], [10.483, 0.13, 6.093], [9.667, 0.319, 12.1], [7.74, 1.018, 5.975], [6.879, 6.454, 7.119], [4.402, 2.863, 6.135], [0.426, 1.409, 6.963], [0.188, 1.05, 11.053], [3.821, 6.833, 6.407], [3.861, 0.31, 5.364], [9.274, 3.632, 16.424], [8.918, 3.903, 13.981], [8.003, 7.577, 6.79], [0.567, 2.962, 7.354], [3.082, 6.84, 7.885], [1.045, 2.298, 10.402], [7.867, 2.301, 6.962], [8.279, 9.181, 8.987], [9.19, 0.723, 5.222], [6.716, 6.516, 8.738], [3.444, 5.372, 5.78], [4.472, 10.071, 8.414], [1.948, 3.514, 6.78], [9.335, 8.388, 15.489], [4.35, 10.404, 9.969], [2.856, 9.693, 6.01], [0.584, 2.286, 17.882], [8.698, 3.162, 11.359], [3.443, 5.809, 9.072], [6.545, 8.31, 10.723], [8.448, 2.765, 12.904], [8.104, 3.951, 8.981], [0.556, 2.949, 8.972], [3.469, 4.04, 6.73], [10.141, 9.546, 13.044], [7.447, 10.14, 6.757], [9.221, 1.408, 13.201], [5.563, 3.034, 12.231], [0.702, 2.208, 15.15], [1.52, 5.11, 11.369], [0.084, 5.809, 11.488], [3.98, 4.497, 8.235], [5.157, 0.792, 7.588], [2.142, 5.405, 9.902], [8.346, 10.345, 11.269], [3.618, 0.832, 11.054], [7.414, 4.981, 6.694], [8.035, 8.948, 10.526], [9.186, 7.902, 10.917], [8.046, 6.434, 19.587], [2.73, 7.431, 20.156], [7.787, 0.922, 19.66], [7.589, 9.185, 13.692], [9.748, 0.072, 19.398], [2.061, 0.513, 16.679], [8.574, 7.377, 17.787], [7.811, 2.407, 18.378], [7.866, 4.915, 18.223], [9.756, 2.53, 20.146], [2.668, 9.424, 23.756], [6.332, 7.794, 19.84], [2.666, 2.74, 22.23], [2.006, 6.225, 16.192], [6.166, 7.989, 22.236], [9.495, 9.282, 17.801], [4.416, 6.585, 21.75], [6.039, 2.522, 20.141], [9.668, 9.42, 23.76], [7.916, 9.107, 21.943], [2.666, 1.364, 23.703], [9.591, 7.801, 20.113], [4.342, 8.286, 18.294], [4.418, 0.074, 23.328], [2.711, 9.367, 17.58], [9.482, 3.628, 18.446], [2.667, 6.614, 23.705], [0.917, 9.107, 21.94], [0.919, 6.586, 21.749], [9.987, 0.252, 16.592], [0.916, 3.857, 21.937], [6.166, 2.74, 22.23], [7.918, 0.073, 23.329], [2.664, 4.172, 23.757], [7.915, 6.587, 21.75], [1.95, 5.872, 18.084], [4.415, 1.336, 21.746], [7.917, 5.324, 23.329], [0.919, 1.335, 21.744], [9.667, 2.74, 22.23], [10.487, 5.86, 15.812], [6.168, 4.168, 23.759], [5.899, 0.02, 19.856], [4.416, 5.324, 23.331], [7.918, 1.336, 21.746], [5.924, 9.425, 14.704], [0.917, 5.323, 23.328], [9.667, 6.61, 23.703], [0.972, 1.273, 19.688], [4.417, 3.858, 21.942], [2.452, 8.146, 15.958], [9.667, 7.99, 22.234], [2.555, 0.008, 19.377], [4.42, 9.11, 21.939], [9.667, 1.36, 23.699], [1.901, 4.56, 14.925], [2.668, 7.99, 22.233], [4.273, 1.272, 19.598], [0.918, 0.074, 23.326], [2.506, 5.714, 12.468], [4.612, 6.664, 19.548], [3.964, 10.365, 14.711], [6.166, 9.418, 23.764], [4.55, 2.624, 18.048], [9.667, 4.17, 23.757], [2.624, 2.465, 20.132], [6.167, 3.874, 18.57], [9.974, 5.324, 19.471], [0.89, 6.855, 19.546], [6.168, 1.358, 23.697], [7.917, 3.858, 21.94], [6.164, 6.609, 23.705], [6.118, 5.276, 20.041], [3.974, 5.954, 15.27], [5.549, 6.359, 16.158], [8.853, 6.678, 16.099], [7.601, 9.933, 18.153], [0.899, 8.49, 18.195], [5.985, 8.16, 16.169], [7.702, 3.945, 15.529], [5.913, 9.263, 18.431], [7.988, 5.617, 11.215], [9.104, 7.046, 13.308], [5.085, 5.632, 17.802], [4.58, 0.202, 17.559], [3.005, 9.167, 13.638], [7.288, 5.773, 15.561], [6.18, 3.32, 16.316], [6.853, 2.585, 13.146], [4.814, 1.747, 16.232], [6.276, 0.709, 15.594], [3.371, 4.923, 13.837], [10.62, 3.945, 15.109]]}, "run_times": ["melt and quench of 2 cells with the learned potential PET-MAD, 64 runs (165 atoms): 2,039 to 6,008 s each on 4 vCPUs (AMD EPYC, Intel Xeon).", "r²SCAN relaxation, 128 runs (165 atoms): 120 to 684 s each on 16 vCPUs (AMD EPYC, Intel Xeon).", "HSE06 single point, 4 runs (165 atoms): 611 to 783 s each on 16 vCPUs (AMD EPYC)."]}